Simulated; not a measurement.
{"formula": "TmNiP", "space_group": "P6_3/mmc", "property": "Bader charges", "method": {"name": "r²SCAN, with Bader's analysis of the density", "program": "our DFT code", "known_error": "In our tests on ten compounds of lanthanides with 4f in the core, our DFT code's charge on the lanthanide was 0.03 to 0.08 e higher than VASP's, and no other element's differed by more."}, "notes": ["A Bader charge is not an oxidation state: in a salt it's usually smaller, and in an alloy it also counts how the atoms share the space.", "Our own script averages the atoms' charges, and gives any maximum of the density on a bond between two like atoms of a non-metal or metalloid to those atoms.", "Electrons between the atoms, as in an electride, count as an atom's unless the density has a maximum there.", "The remaining notes are on the crystal's structure and ground state.", "Tm is calculated as trivalent, with its 4f electrons held in the core, so their moment and levels are left out. Its PAW file is pslibrary's, regenerated with an added f projector that was set by agreement with VASP."], "structure": {"cell": {"a": 3.845, "c": 15.102}, "sites": [["Tm", "2a", 0, 0, 0], ["Tm", "2b", 0, 0, 0.25], ["Ni", "4f", "1/3", "2/3", 0.1299], ["P", "4f", "1/3", "2/3", 0.6221]], "relaxed_in": "r²SCAN", "starting_structure": "a calculated one from the Materials Project"}, "values": {"mean_charges_e": {"Tm": 1.72, "Ni": -0.48, "P": -1.24}, "mean_basin_volumes_Å3": {"Tm": 14.2, "Ni": 14.5, "P": 19.7}}, "ground_state": {"method": "r²SCAN", "program": "our DFT code", "energy_above_hull_meV_per_atom": 0, "magnetic_order_without_4f_moments": "none"}, "run_times": {"this_property": ["Our DFT code, r²SCAN single point with Bader charges (12 atoms, 676 k-points): 35 s on 4 vCPUs (AMD EPYC)."]}}